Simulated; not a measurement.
{"formula": "Tl3Cd2Cl7", "space_group": "Pbam", "property": "electric field gradients and quadrupole couplings", "method": {"name": "r²SCAN+rVV10", "program": "dft", "known_error": "In our tests on 74 crystals, 83 quadrupole couplings of various elements lay typically 10% from the measured ones, and within 25% four times in five, though small ones can be far off."}, "notes": ["The gradients are for atoms at rest. Vzz is the tensor's principal value of largest size. A coupling is the size of eQVzz/h, for the isotope's tabulated quadrupole moment Q (Stone, IAEA, INDC(NDS)-0833, 2021). A site's number counts its element's sites in the structure's order.", "Spin–orbit coupling is left out, which can move the gradients at and beside Tl. In our tests it moved some heavy elements' by next to nothing, and Bi's in Bi₂Se₃ by over half.", "We haven't compared a gradient at Tl1 and Tl2 with measurement, so the known error doesn't cover it.", "The remaining notes are on the crystal's structure and ground state.", "Without spin–orbit coupling, the gap in r²SCAN+rVV10 of a halide of Tl or Pb is typically about 10% too narrow."], "caution": "Some of these results are doubtful; see the notes after them.", "values": {"sites": {"Tl1": {"Vzz_1e21_V_per_m2": -3.02, "asymmetry": 0.67}, "Tl2": {"Vzz_1e21_V_per_m2": 3.19, "asymmetry": 0.38}, "Cd": {"Vzz_1e21_V_per_m2": -3.45, "asymmetry": 0.6}, "Cl1": {"Vzz_1e21_V_per_m2": 9.32, "asymmetry": 0.11, "Vzz_axis": "towards a neighbouring Cd", "isotope": "35Cl", "quadrupole_coupling_size_MHz": 18.4, "highest_NQR_line_MHz": 9.22}, "Cl2": {"Vzz_1e21_V_per_m2": 8.31, "asymmetry": 1.0, "isotope": "35Cl", "quadrupole_coupling_size_MHz": 16.4, "highest_NQR_line_MHz": 9.48}, "Cl3": {"Vzz_1e21_V_per_m2": 4.58, "asymmetry": 0.07, "Vzz_axis": "towards a neighbouring Cd", "isotope": "35Cl", "quadrupole_coupling_size_MHz": 9.04, "highest_NQR_line_MHz": 4.52}, "Cl4": {"Vzz_1e21_V_per_m2": 7.96, "asymmetry": 0.17, "Vzz_axis": "towards a neighbouring Cd", "isotope": "35Cl", "quadrupole_coupling_size_MHz": 15.7, "highest_NQR_line_MHz": 7.9}}}, "structure": {"cell": {"a": 11.822, "b": 13.324, "c": 4.241}, "sites": [["Tl", "2a", 0, 0, 0], ["Tl", "4g", 0.1219, 0.3405, 0], ["Cd", "4h", 0.207, 0.5945, 0.5], ["Cl", "2d", 0, 0.5, 0.5], ["Cl", "4g", 0.1506, 0.6875, 0], ["Cl", "4h", 0.0917, 0.1717, 0.5], ["Cl", "4h", 0.2003, 0.9267, 0.5]], "relaxed_in": "r²SCAN+rVV10", "starting_structure": "a guess, made by putting other elements into another crystal's structure, and relaxing or resizing it with learned potentials"}, "ground_state": {"method": "r²SCAN+rVV10", "program": "dft", "energy_above_hull_meV_per_atom": 41, "magnetic_order": "none"}, "notes_on_the_results": {"notes": ["By Löwdin's projections, Cl1's p orbital along the axis of Vzz holds 1.83 electrons, and the two across it 1.88 each on average; Cl2's p orbital along the axis of Vzz holds 1.82 electrons, and the two across it 1.89 each on average; Cl4's p orbital along the axis of Vzz holds 1.81 electrons, and the two across it 1.86 each on average. These counts move charge from anions to cations, so they compare only between sites with like neighbours, and to about 0.03 electron. In our tests an imbalance of under 0.2 electron followed the gradient poorly.", "Where the asymmetry is near 1, Vzz's sign and axis say little."]}, "run_times": {"this_property": ["r²SCAN+rVV10 single point with electric field gradients (24 atoms, 72 k-points): 23 s on 16 vCPUs (AMD EPYC).", "r²SCAN+rVV10 single point (24 atoms, 72 k-points): 26 s on 16 vCPUs (Intel Xeon).", "Together these used 13 vCPU-minutes."]}}